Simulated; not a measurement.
{"formula": "Ca5Ag2Bi", "space_group": "I4/mcm", "property": "Bader charges", "method": {"name": "r²SCAN, with Bader's analysis of the density", "program": "our DFT code", "known_error": "In our tests on over 100 crystals, our DFT code's and VASP's mean charges of an element differed by 0.01 e in the median, and by about 0.3 e at most, in perchlorates, where our DFT code's match a calculation with all the electrons."}, "notes": ["A Bader charge is not an oxidation state: in a salt it's usually smaller, and in an alloy it also counts how the atoms share the space.", "Our own script averages the atoms' charges, and gives any maximum of the density on a bond between two like atoms of a non-metal or metalloid to those atoms.", "Electrons between the atoms, as in an electride, count as an atom's unless the density has a maximum there.", "The values leave out spin–orbit coupling."], "caution": "The crystal's structure or ground state is in some doubt; see the notes after the results.", "structure": {"cell": {"a": 8.08, "c": 14.941}, "sites": [["Ca", "4c", 0, 0, 0], ["Ca", "16l", 0.1685, 0.6685, 0.1412], ["Ag", "8h", 0.377, 0.877, 0], ["Bi", "4a", 0, 0, 0.25]], "relaxed_in": "r²SCAN", "starting_structure": "a calculated one, made by putting other elements into a structure from the Materials Project or the Crystallography Open Database and relaxing it with the learned potential PET-OMat"}, "values": {"mean_charges_e": {"Ca": 1.26, "Ag": -1.97, "Bi": -2.37}, "mean_basin_volumes_Å3": {"Ca": 18.1, "Ag": 45.0, "Bi": 63.2}}, "ground_state": {"method": "r²SCAN", "program": "our DFT code", "energy_above_hull_meV_per_atom": 25, "magnetic_order": "ferromagnetic"}, "notes_on_the_results": {"notes": ["The remaining notes are on the crystal's structure and ground state.", "DFT often gives a metal weak moments that the real one lacks, so this one's may not be real."]}, "run_times": {"this_property": ["Our DFT code, r²SCAN single point with Bader charges (16 atoms, 200 k-points, spin-polarised): 49 s on 16 vCPUs (AMD EPYC)."]}}